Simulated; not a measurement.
{"series": "Sn adatoms on faces of Rh", "what_changes": "the face", "about": "These values are gathered from the members' own records, and the series may have further members that aren't given here. A pair of members is compared in the methods that have both. The methods disagree on it if two put it in opposite orders, each by more than any stated margin, and it's otherwise too close to tell if one is within that margin. Signs are counted likewise. A percentage is null where the mean size is within the margin. Agreement between methods doesn't show that they're right.", "quantities": [{"quantity": "barrier for hopping, in the easiest direction, in eV", "methods_and_checks": ["Plane-wave PAW in the DFT code. Sites and paths were searched on a learned potential that was corrected to each member's first method, and were converged in every semilocal one, while any hybrid's values are single points. A barrier for hopping is the highest saddle on the lowest route that was found from the adatom's lowest site to a copy of it, less that site's energy. On flat faces, mostly of metals, r²SCAN+rVV10's barriers have a median error of 26% against 87 measurements, which misses our mark of 20%."], "members": [{"member": "Rh(100)", "note": "Its own record lists a doubt.", "r²SCAN+rVV10": 0.753, "PBEsol": 0.745, "RPBE": 0.625}, {"member": "Rh(110)", "note": "Its own record lists a doubt.", "PBEsol": 0.447, "r²SCAN+rVV10": 0.394, "RPBE": 0.37}, {"member": "Rh(111)", "note": "Its own record lists a doubt.", "PBEsol": 0.124, "r²SCAN+rVV10": 0.135, "RPBE": 0.11}], "agreement": {"margin": 0.02, "all methods": {"on_each_member's_sign": {"agree": 3, "disagree": 0}, "on_each_pair's_order": {"agree": 3, "disagree": 0}}, "PBEsol against r²SCAN+rVV10": {"on_each_member's_sign": {"agree": 3, "disagree": 0}, "on_each_pair's_order": {"agree": 3, "disagree": 0}, "mean_difference": 0.0113, "mean_absolute_difference_as_percent_of_the_mean_size": 5.6, "mean_absolute_difference_in_changes_between_members_as_percent_of_their_mean_size": 10.4}, "RPBE against r²SCAN+rVV10": {"on_each_member's_sign": {"agree": 3, "disagree": 0}, "on_each_pair's_order": {"agree": 3, "disagree": 0}, "mean_difference": -0.059, "mean_absolute_difference_as_percent_of_the_mean_size": 13.8, "mean_absolute_difference_in_changes_between_members_as_percent_of_their_mean_size": 16.8}}}, {"quantity": "adsorption energy, in eV", "methods_and_checks": ["Plane-wave PAW in the DFT code. Sites and paths were searched on a learned potential that was corrected to each member's first method, and were converged in every semilocal one, while any hybrid's values are single points. An adsorption energy is from the clean slab and the free atom, and is negative where the atom binds. Against 26 measured adsorption energies of metal atoms, nearly all on metals, r²SCAN+rVV10's median error is 26% (0.53 eV; always guessing the measured median gives 15%), and it binds too strongly in 21. That misses our mark of 10%."], "members": [{"member": "Rh(100)", "note": "Its own record lists a doubt.", "r²SCAN+rVV10": -5.581, "PBEsol": -5.622, "RPBE": -4.583}, {"member": "Rh(110)", "note": "Its own record lists a doubt.", "PBEsol": -5.785, "r²SCAN+rVV10": -5.559, "RPBE": -4.663}, {"member": "Rh(111)", "note": "Its own record lists a doubt.", "PBEsol": -5.014, "r²SCAN+rVV10": -4.923, "RPBE": -4.069}], "agreement": {"margin": 0.02, "all methods": {"on_each_member's_sign": {"agree": 3, "disagree": 0}, "on_each_pair's_order": {"agree": 2, "disagree": 1}}, "PBEsol against r²SCAN+rVV10": {"on_each_member's_sign": {"agree": 3, "disagree": 0}, "on_each_pair's_order": {"agree": 2, "disagree": 1}, "mean_difference": -0.119, "mean_absolute_difference_as_percent_of_the_mean_size": 2.2, "mean_absolute_difference_in_changes_between_members_as_percent_of_their_mean_size": 28.1}, "RPBE against r²SCAN+rVV10": {"on_each_member's_sign": {"agree": 3, "disagree": 0}, "on_each_pair's_order": {"agree": 2, "disagree": 1}, "mean_difference": 0.916, "mean_absolute_difference_as_percent_of_the_mean_size": 17.1, "mean_absolute_difference_in_changes_between_members_as_percent_of_their_mean_size": 21.9}}}]}